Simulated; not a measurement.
{"formula": "Pb2MnO4", "space_group": "P-42_1c", "property": "formation and cohesive energy", "units": {"formation energy": "eV per atom", "cohesive energy": "eV per atom"}, "notes": ["The measured volume is a single paper's, mostly at room temperature, and other papers' can differ from it by 1 or 2%.", "These energies are for 0 K, without zero-point motion, and without spin–orbit coupling unless their method names it.", "The starting structure is a measured one from the Crystallography Open Database, with 56 atoms in the primitive cell.", "The ground states with a U are in r²SCAN+U (U = 1.7 eV on Mn) and PBE+U (U = 3.9 eV on Mn).", "Each ground state has the lowest of a few collinear magnetic orders, which needn't be the real crystal's.", "A method without structure_from relaxed the crystal itself. Its time sums all of its runs on this crystal, with any search of magnetic orders. A method with structure_from starts from that ground state, whose runs its time leaves out, and so does one with relaxed_again_from, which then relaxes the crystal by its own method. Runs on elements and free atoms, which many crystals share, are mostly left out too. Machines differ, so like runs' times can differ severalfold. K-points are counted before symmetry."], "calculated": {"the local density approximation": [{"method": "LDA", "program": "our DFT code", "notes": ["Its PAW files were made for PBE, and in tests two programs' LDA formation energies typically differed by 0.01 eV per atom, and by 0.02 in oxides."], "values": {"formation energy": -1.599}, "volume_above_measured_percent": -4.8, "magnetic_order": "antiferromagnetic", "vCPU_hours": 14, "longest_run": "Our DFT code, LDA single point with band energies (56 atoms, 72 k-points, bands at 52 k-points, spin-polarised): 5.4 min on 16 vCPUs (Intel Xeon)"}], "GGAs": [{"method": "BLYP", "program": "our DFT code", "values": {"formation energy": -1.482}, "volume_above_measured_percent": 12.2, "magnetic_order": "antiferromagnetic", "vCPU_hours": 7.3, "longest_run": "Our DFT code, BLYP single point (56 atoms, 12 k-points, spin-polarised): 5.9 min on 4 vCPUs (Intel Xeon)"}, {"method": "PBE", "program": "VASP 6.6.1", "values": {"formation energy": -1.379}, "volume_above_measured_percent": 5.8, "magnetic_order": "antiferromagnetic"}, {"method": "PBE", "program": "our DFT code", "values": {"formation energy": -1.38}, "volume_above_measured_percent": 5.7, "magnetic_order": "antiferromagnetic", "vCPU_hours": 8.3, "longest_run": "Our DFT code, PBE single point (56 atoms, 12 k-points, spin-polarised): 6.0 min on 4 vCPUs (Intel Xeon)"}, {"method": "PBEsol", "program": "our DFT code", "values": {"formation energy": -1.416}, "volume_above_measured_percent": -0.8, "magnetic_order": "antiferromagnetic", "vCPU_hours": 13, "longest_run": "Our DFT code, PBEsol single point (56 atoms, 12 k-points, spin-polarised): 4.7 min on 4 vCPUs (Intel Xeon)"}, {"method": "PBEsol", "program": "VASP 6.6.1", "values": {"formation energy": -1.418}, "volume_above_measured_percent": -0.6, "magnetic_order": "antiferromagnetic"}, {"method": "revPBE", "program": "our DFT code", "values": {"formation energy": -1.268}, "volume_above_measured_percent": 9.7, "magnetic_order": "antiferromagnetic", "vCPU_hours": 7.6, "longest_run": "Our DFT code, revPBE single point (56 atoms, 12 k-points, spin-polarised): 4.7 min on 4 vCPUs (Intel Xeon)"}, {"method": "RPBE", "program": "our DFT code", "values": {"formation energy": -1.269}, "volume_above_measured_percent": 11.2, "magnetic_order": "antiferromagnetic", "vCPU_hours": 8.9, "longest_run": "Our DFT code, RPBE single point (56 atoms, 12 k-points, spin-polarised): 5.9 min on 4 vCPUs (Intel Xeon)"}], "GGAs with dispersion forces": [{"method": "BEEF-vdW", "program": "VASP 6.6.1", "values": {"formation energy": -1.423}, "volume_above_measured_percent": 7.7, "magnetic_order": "antiferromagnetic"}, {"method": "optB86b-vdW", "program": "VASP 6.6.1", "values": {"formation energy": -1.53}, "volume_above_measured_percent": 1.0, "magnetic_order": "antiferromagnetic"}, {"method": "optB88-vdW", "program": "VASP 6.6.1", "values": {"formation energy": -1.599}, "volume_above_measured_percent": 2.6, "magnetic_order": "antiferromagnetic"}, {"method": "PBE+D3", "program": "our DFT code", "values": {"formation energy": -1.425}, "volume_above_measured_percent": 1.5, "magnetic_order": "antiferromagnetic", "vCPU_hours": 7.7, "longest_run": "Our DFT code, PBE+D3 single point (56 atoms, 12 k-points, spin-polarised): 6.0 min on 4 vCPUs (Intel Xeon)"}, {"method": "rev-vdW-DF2", "program": "VASP 6.6.1", "values": {"formation energy": -1.517}, "volume_above_measured_percent": 1.8, "magnetic_order": "antiferromagnetic"}, {"method": "revPBE+D3", "program": "our DFT code", "values": {"formation energy": -1.353}, "volume_above_measured_percent": 1.5, "magnetic_order": "antiferromagnetic", "vCPU_hours": 7.0, "longest_run": "Our DFT code, revPBE+D3 single point (56 atoms, 12 k-points, spin-polarised): 6.0 min on 4 vCPUs (Intel Xeon)"}, {"method": "rVV10", "program": "VASP 6.6.1", "values": {"formation energy": -1.561}, "volume_above_measured_percent": 4.4, "magnetic_order": "antiferromagnetic"}, {"method": "vdW-DF-cx", "program": "VASP 6.6.1", "values": {"formation energy": -1.473}, "volume_above_measured_percent": -0.7, "magnetic_order": "antiferromagnetic", "notes_on_the_results": {"notes": ["Its formation energy is from fcc Pb (space group Fm-3m), antiferromagnetic fcc Mn (space group Fm-3m, not its usual form) and O₂ molecules."]}}, {"method": "vdW-DF2", "program": "VASP 6.6.1", "values": {"formation energy": -1.662}, "volume_above_measured_percent": 12.3, "magnetic_order": "antiferromagnetic"}, {"method": "vdW-DF3-opt2", "program": "VASP 6.6.1", "values": {"formation energy": -1.545}, "volume_above_measured_percent": 1.0, "magnetic_order": "antiferromagnetic", "notes_on_the_results": {"notes": ["Its formation energy is from fcc Pb (space group Fm-3m), antiferromagnetic fcc Mn (space group Fm-3m, not its usual form) and O₂ molecules."]}}], "meta-GGAs": [{"method": "LAK", "program": "VASP 6.6.1", "values": {"formation energy": -1.67}, "volume_above_measured_percent": 6.6, "magnetic_order": "antiferromagnetic"}, {"method": "MS2", "program": "VASP 6.6.1", "values": {"formation energy": -1.502}, "volume_above_measured_percent": -0.2, "magnetic_order": "antiferromagnetic", "notes_on_the_results": {"notes": ["Its formation energy is from fcc Pb (space group Fm-3m), antiferromagnetic distorted δ-Mn (space group I4/mmm, not its usual form) and O₂ molecules."]}}, {"method": "revTPSS", "program": "VASP 6.6.1", "notes": ["In our tests this functional took one or more elements, which it isn't run on, to energies that seem too low by over 0.1 eV per atom. A compound could do the same."], "values": {"formation energy": -1.413}, "volume_above_measured_percent": 0.6, "magnetic_order": "antiferromagnetic"}, {"method": "r²SCAN", "program": "our DFT code", "values": {"formation energy": -1.615, "cohesive energy": 4.5}, "volume_above_measured_percent": 1.5, "magnetic_order": "antiferromagnetic, undecided", "vCPU_hours": 9.4, "longest_run": "Our DFT code, r²SCAN single point with band energies (56 atoms, 40 k-points, bands at 18 k-points, spin-polarised): 3.5 min on 16 vCPUs (Intel Xeon)", "notes_on_the_results": {"notes": ["Its formation energy is from fcc Pb (space group Fm-3m), antiferromagnetic δ-Mn (space group Im-3m, lower in r²SCAN than its usual form) and O₂ molecules."]}}, {"method": "r²SCAN", "program": "VASP 6.6.1", "values": {"formation energy": -1.616, "cohesive energy": 4.48}, "volume_above_measured_percent": 1.8, "magnetic_order": "antiferromagnetic", "notes_on_the_results": {"notes": ["Its formation energy is from fcc Pb (space group Fm-3m), antiferromagnetic δ-Mn (space group Im-3m, lower in r²SCAN than its usual form) and O₂ molecules."]}}, {"method": "r²SCAN+D3", "program": "our DFT code", "values": {"formation energy": -1.64}, "volume_above_measured_percent": -0.3, "magnetic_order": "antiferromagnetic, undecided", "vCPU_hours": 8.8, "longest_run": "Our DFT code, r²SCAN+D3 relaxation (56 atoms, 12 k-points, spin-polarised, 5 steps): 2.9 min on 16 vCPUs (Intel Xeon)"}, {"method": "r²SCAN+D4", "program": "our DFT code", "values": {"formation energy": -1.655}, "volume_above_measured_percent": 0.2, "magnetic_order": "antiferromagnetic, undecided", "vCPU_hours": 9.5, "longest_run": "Our DFT code, r²SCAN+D4 single point with band energies (56 atoms, 40 k-points, bands at 51 k-points, spin-polarised): 4.1 min on 16 vCPUs (Intel Xeon)"}, {"method": "r²SCAN+rVV10", "program": "our DFT code", "values": {"formation energy": -1.662, "cohesive energy": 4.67}, "volume_above_measured_percent": -0.9, "magnetic_order": "antiferromagnetic, undecided", "vCPU_hours": 12, "longest_run": "Our DFT code, r²SCAN+rVV10 single point with band energies (56 atoms, 40 k-points, bands at 50 k-points, spin-polarised): 6.1 min on 16 vCPUs (Intel Xeon)", "notes_on_the_results": {"notes": ["Its formation energy is from fcc Pb (space group Fm-3m), antiferromagnetic δ-Mn (space group Im-3m, lower in r²SCAN+rVV10 than its usual form) and O₂ molecules."]}}, {"method": "SCAN", "program": "VASP 6.6.1", "values": {"formation energy": -1.582}, "volume_above_measured_percent": 0.6, "magnetic_order": "antiferromagnetic"}, {"method": "r²SCAN+rVV10, corrected for spin–orbit coupling", "program": "our DFT code", "structure_from": "r²SCAN+rVV10", "spin_orbit_shift_from": {"formation energy": "r²SCAN+rVV10+SOC in our DFT code"}, "values": {"formation energy": -1.589}, "vCPU_hours": 9.4, "longest_run": "Our DFT code, r²SCAN+rVV10+SOC single point with band energies (56 atoms, 8 k-points, bands at 15 k-points): 35 min on 16 vCPUs (Intel Xeon)", "notes_on_the_results": {"notes": ["Its formation energy is from fcc Pb (space group Fm-3m), antiferromagnetic δ-Mn (space group Im-3m, lower in r²SCAN+rVV10 than its usual form) and O₂ molecules."]}}, {"method": "r²SCAN, corrected for spin–orbit coupling", "program": "our DFT code", "structure_from": "r²SCAN", "spin_orbit_shift_from": {"formation energy": "r²SCAN+SOC in our DFT code"}, "values": {"formation energy": -1.542}, "vCPU_hours": 5.9, "longest_run": "Our DFT code, r²SCAN+SOC single point with band energies (56 atoms, 8 k-points, bands at 13 k-points): 22 min on 16 vCPUs (Intel Xeon)", "notes_on_the_results": {"notes": ["Its formation energy is from fcc Pb (space group Fm-3m), antiferromagnetic δ-Mn (space group Im-3m, lower in r²SCAN than its usual form) and O₂ molecules."]}}], "functionals with a Hubbard U": [{"method": "PBE+U", "program": "our DFT code", "is_fitted_to_such_measurements": true, "notes": ["The reference energies of O₂, F₂, Cl₂ and each metal with a U, and most values of U, were fitted to measured formation enthalpies, which may have included this crystal's."], "values": {"formation energy": -1.545}, "volume_above_measured_percent": 7.1, "magnetic_order": "ferromagnetic, undecided", "vCPU_hours": 16, "longest_run": "Our DFT code, PBE+U single point (112 atoms, 20 k-points, spin-polarised): 5.7 min on 16 vCPUs (Intel Xeon)"}, {"method": "r²SCAN+U", "program": "our DFT code", "is_fitted_to_such_measurements": true, "notes": ["The reference energies of O₂, F₂, Cl₂ and each metal with a U, and most values of U, were fitted to measured formation enthalpies, which may have included this crystal's."], "values": {"formation energy": -1.588}, "volume_above_measured_percent": 2.0, "magnetic_order": "antiferromagnetic", "vCPU_hours": 12, "longest_run": "Our DFT code, r²SCAN+U single point with band energies (112 atoms, 20 k-points, bands at 15 k-points, spin-polarised): 6.2 min on 16 vCPUs (AMD EPYC)", "notes_on_the_results": {"notes": ["Spin–orbit coupling: no result, so neither the bands nor the formation energy is corrected for it."]}}], "hybrid functionals": [{"method": "B3LYP", "program": "our DFT code", "values": {"formation energy": -1.509}, "volume_above_measured_percent": 7.3, "magnetic_order": "antiferromagnetic, undecided", "vCPU_hours": 46, "longest_run": "Our DFT code, B3LYP single point (56 atoms, 4 k-points, spin-polarised): 16 min on 32 vCPUs (Intel Xeon)"}, {"method": "HSE06", "program": "our DFT code", "values": {"formation energy": -1.337}, "volume_above_measured_percent": 2.0, "magnetic_order": "antiferromagnetic, undecided", "vCPU_hours": 37, "longest_run": "Our DFT code, HSE06 single point (56 atoms, 4 k-points, spin-polarised): 14 min on 32 vCPUs (Intel Xeon)"}, {"method": "HSEsol", "program": "our DFT code", "values": {"formation energy": -1.414}, "volume_above_measured_percent": -2.1, "magnetic_order": "antiferromagnetic, undecided", "vCPU_hours": 96, "longest_run": "Our DFT code, HSEsol relaxation (56 atoms, 4 k-points, spin-polarised, 8 steps): 67 min on 32 vCPUs (Intel Xeon)"}, {"method": "PBE0", "program": "our DFT code", "values": {"formation energy": -1.359}, "volume_above_measured_percent": 1.8, "magnetic_order": "antiferromagnetic, undecided", "vCPU_hours": 39, "longest_run": "Our DFT code, PBE0 single point (56 atoms, 4 k-points, spin-polarised): 14 min on 32 vCPUs (Intel Xeon)"}, {"method": "r²SCAN0", "program": "our DFT code", "values": {"formation energy": -1.467}, "volume_above_measured_percent": -0.3, "magnetic_order": "antiferromagnetic, undecided", "vCPU_hours": 43, "longest_run": "Our DFT code, r²SCAN0 single point (56 atoms, 4 k-points, spin-polarised): 15 min on 32 vCPUs (Intel Xeon)"}, {"method": "r²SCANh", "program": "our DFT code", "values": {"formation energy": -1.561}, "volume_above_measured_percent": 0.8, "magnetic_order": "antiferromagnetic, undecided", "vCPU_hours": 33, "longest_run": "Our DFT code, r²SCANh single point (56 atoms, 4 k-points, spin-polarised): 12 min on 32 vCPUs (Intel Xeon)"}, {"method": "HSE06, corrected for spin–orbit coupling", "program": "our DFT code", "structure_from": "HSE06", "spin_orbit_shift_from": {"formation energy": "r²SCAN+SOC in our DFT code"}, "values": {"formation energy": -1.264}, "vCPU_hours": 5.3, "longest_run": "Our DFT code, r²SCAN+SOC single point with band energies (56 atoms, 8 k-points, bands at 13 k-points): 20 min on 16 vCPUs (Intel Xeon)"}]}, "without_a_value": [{"methods": ["AM05 in VASP"], "why": "It ran, and gave no value of this that we count. Its report says: Elemental O couldn't be calculated in AM05, so there is no formation energy."}, {"methods": ["r²SCAN in ABINIT"], "why": "It gave no result. Our own script stopped ABINIT's run of band energies, because its log had been silent for 30 minutes. But ABINIT logs only the first k-point of such a run, so it was probably still working. That is listed as an error, though the stop was ours."}, {"methods": ["r²SCAN-L in VASP"], "why": "Our set-up doesn't run it."}, {"methods": ["OFR2 in VASP"], "why": "Our set-up doesn't run it."}], "notes_on_the_results": {"notes_on_several_methods": [{"methods": ["BLYP", "PBE", "PBEsol", "revPBE", "RPBE", "BEEF-vdW"], "note": "Its formation energy is from fcc Pb (space group Fm-3m), α-Mn (space group I-43m, taken as ferrimagnetic, unlike the real metal) and O₂ molecules."}, {"methods": ["optB86b-vdW", "optB88-vdW", "PBE+D3", "rev-vdW-DF2", "revPBE+D3", "rVV10", "vdW-DF2", "revTPSS"], "note": "Its formation energy is from fcc Pb (space group Fm-3m), antiferromagnetic γ-Mn (space group I4/mmm, not its usual form) and O₂ molecules."}, {"methods": ["LAK", "r²SCAN+D3", "r²SCAN+D4", "SCAN", "B3LYP", "HSE06", "HSEsol", "PBE0", "r²SCAN0", "r²SCANh", "HSE06, corrected for spin–orbit coupling"], "note": "Its formation energy is from fcc Pb (space group Fm-3m), antiferromagnetic δ-Mn (space group Im-3m, not its usual form) and O₂ molecules."}]}}